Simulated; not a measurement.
{"formula": "C18H34N4O10U", "space_group": "P-1", "property": "effective masses", "method": {"name": "r²SCAN+rVV10 without spin–orbit coupling or phonons, as the bare bands' conductivity masses, averaged over each edge's carriers at 300 K", "program": "The DFT code and BoltzTraP2 26.3.1"}, "notes": ["A carrier's mass is the harmonic mean over directions.", "The distance to the next band is the least at one k-point, among the states within 0.1 eV of the edge.", "A density-of-states mass gives the effective density of states at 300 K, and can lie under the conductivity mass where a band isn't parabolic.", "Values are capped at 50 mₑ. A heavier mass is only rough, and the interpolation's noise can make it far too light.", "In reality an actinide's 5f bands are much changed by spin–orbit coupling and by correlation, which are left out, so the figures for any edge that is made of them are only a rough guide.", "Coordinates of k are in the reciprocal axes of the conventional cell.", "The remaining notes are on the crystal's structure and ground state.", "In a crystal of molecules, the gap in r²SCAN+rVV10 was typically 35 to 45% narrower than by G₀W₀ in our tests.", "With spin–orbit coupling a gap in r²SCAN+rVV10 is usually too narrow, so it needn't be nearer the real one than the gap without."], "structure": {"cell": {"a": 7.121, "b": 8.916, "c": 10.146, "alpha": 105.45, "beta": 102.95, "gamma": 98.11}, "sites": [["N", "2i", 0.2312, 0.2458, 0.2712], ["N", "2i", 0.2773, 0.3022, 0.7609], ["H", "2i", 0.0262, 0.7142, 0.5017], ["H", "2i", 0.0832, 0.8642, 0.4247], ["H", "2i", 0.1081, 0.6723, 0.2111], ["H", "2i", 0.1111, 0.5202, 0.2902], ["H", "2i", 0.1419, 0.6225, 0.9538], ["H", "2i", 0.1903, 0.4497, 0.9982], ["H", "2i", 0.1827, 0.6548, 0.7272], ["H", "2i", 0.2137, 0.4985, 0.5891], ["H", "2i", 0.2649, 0.7621, 0.4822], ["H", "2i", 0.2851, 0.9445, 0.7389], ["H", "2i", 0.3823, 0.5856, 0.9779], ["H", "2i", 0.3737, 0.8864, 0.2981], ["H", "2i", 0.4228, 0.3273, 0.6056], ["H", "2i", 0.4105, 0.5955, 0.7439], ["H", "2i", 0.3966, 0.0534, 0.5713], ["H", "2i", 0.4717, 0.0781, 0.8836], ["H", "2i", 0.4224, 0.6174, 0.2191], ["U", "1a", 0, 0, 0], ["C", "2i", 0.0481, 0.6239, 0.2847], ["C", "2i", 0.1082, 0.7479, 0.4313], ["C", "2i", 0.1762, 0.4388, 0.7792], ["C", "2i", 0.2255, 0.5289, 0.9378], ["C", "2i", 0.2352, 0.1802, 0.8088], ["C", "2i", 0.2511, 0.5521, 0.704], ["C", "2i", 0.3694, 0.0671, 0.7818], ["C", "2i", 0.4497, 0.2964, 0.7038], ["C", "2i", 0.4724, 0.1235, 0.6812], ["O", "2i", 0.1021, 0.1656, 0.8706], ["O", "2i", 0.135, 0.1127, 0.2679], ["O", "2i", 0.2088, 0.9133, 0.9918], ["O", "2i", 0.2224, 0.2645, 0.1498], ["O", "2i", 0.3238, 0.3484, 0.3812]], "relaxed_in": "r²SCAN+rVV10", "starting_structure": "a measured one from the Crystallography Open Database"}, "values": {"electron_mass_mₑ": "over 50", "electron_masses_by_direction_mₑ": {"at 3° from b": "over 50", "at 17° from c": "over 50", "at 4° from the normal to the bc plane": "over 50"}, "electron_density_of_states_mass_mₑ": 34, "effective_density_of_conduction_states_at_300_K_per_cm3": 4.9e+21, "conduction_bottom_at": "zone-boundary point k = (0, 0.5, −0.5)", "distance_to_the_next_conduction_band_eV": 0.01, "hole_mass_mₑ": 5.8, "hole_masses_by_direction_mₑ": {"at 11° from [10−1]": 3.7, "at 25° from [111]": 5.2, "at 15° from [1−10]": 17}, "hole_density_of_states_mass_mₑ": 5.5, "effective_density_of_valence_states_at_300_K_per_cm3": 3.3e+20, "valence_top_at": "zone-boundary point k = (0.5, −0.5, 0)", "distance_to_the_next_valence_band_eV": 0.02}, "ground_state": {"method": "r²SCAN+rVV10", "program": "dft", "energy_above_hull_meV_per_atom": 236, "magnetic_order": "none"}, "notes_on_the_results": {"notes": ["The conduction band comes within 0.02 eV of its bottom at the zone-boundary point k = (0.5, −0.5, 0) too.", "Electrons, whose edge lies at the zone-boundary point k = (0, 0.5, −0.5): 4200 mₑ at 3° from b, 23000 at 17° from c and 30000 at 4° from the normal to the bc plane, with a harmonic mean of 9500. Their band comes within 0.02 eV of that edge at the zone-boundary point k = (0.5, −0.5, 0), where the gap counts as direct. Their density-of-states mass, with all bands and valleys, is 33.7 mₑ. At the edge's own wavevector, the next band lies 0.02 eV higher. Among the states within 0.1 eV of the edge, that vertical distance falls to about 0.01 eV.", "The remaining notes are on the crystal's structure and ground state.", "Its volume ends 6% smaller than in the measured structure from which it began. The calculation leaves out thermal and zero-point expansion."], "on_the_method": {"known_error": "We have no test on crystals of molecules or on bands as narrow as its electrons' and holes', whose masses depend strongly on the functional, and whose real carriers often hop as small polarons."}}, "run_times": {"this_property": ["r²SCAN+rVV10 single point with band energies, 4 runs (67 atoms, 20 k-points): from 21 s (bands at 50 k-points) to 86 s (bands at 320 k-points) on 16 vCPUs, summing to 3.5 min.", "BoltzTraP2, band interpolation and Boltzmann transport (67 atoms, 5 bands, 302 irreducible k-points): 2 s on 4 vCPUs (AMD EPYC).", "Together these used 57 vCPU-minutes."]}}